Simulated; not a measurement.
{"material": "amorphous SiO₂/largely crystalline HfO₂ with an oxide layer of 75% Mg and 25% Li", "family": "dipole layers between amorphous silica and largely crystalline hafnia", "design": {"dopant": "Mg", "codopant": "Li", "share": 25}, "added_cations_1e14_per_cm2": {"Li": 1.81, "Mg": 5.44}, "method": "Learned potentials made this structure. NEP89 quenched the two films, and PET-MAD relaxed them, and then, with every mass set to 25 u, melted the middle of the stack at 5000 K, held it at 3200 K for 4.5 ps, cooled it to 1400 K in 9 ps and then to 100 K, and relaxed it. r²SCAN at 500 eV (PAW, Γ point, dipole correction) then relaxed it for up to 12 steps, towards 0.12 eV/Å. Atoms tagged 0 stayed where the potentials put them, and those tagged 2 moved as one body. The undoped stacks' and crystalline oxides' values were calculated beforehand in the DFT code, with the same PAW files. A threshold shift is the vacuum step of a blank, which is the same stack with a layer of HfO₂, less this stack's.", "check_against_measurements": "This method missed its check: for six elements, differences between mean shifts were 0.32 V off, where 0.25 was allowed and predicting no change gives 0.44. That supports a large change's direction, and not its size. The other quantities are unchecked. No measured shift was compared for Li.", "limits": "There is no silicon channel, gate metal or fixed charge, and the layer was put at the interface by hand. The potentials have no explicit long-range electrostatics. PET-MAD's energies favour large dipoles more than r²SCAN's do, so it probably exaggerates differences between layers. The slab's free faces can set its gap. The melt's height is fixed by an assumed volume for each oxide, which the added thickness mostly repeats.", "note": "This is one small glass. Its step scatters from glass to glass by 0.6 to 1.2 V, depending on the layer, so only the mean of many is a prediction. A state's shares are as the DFT code divides it among the atoms, and another division would give other shares.", "zero_of_the_shifts": "The blank only adds HfO₂ to HfO₂, which should shift nothing, yet its vacuum step lies 0.26 ± 0.05 V from that of the stack with no layer, for an unknown cause. So the zero of these shifts is unsure by about that much, and those from the blank were mostly more negative than the measured ones.", "threshold_shift_of_all_cells_V": {"mean": -0.521, "standard_error": 0.086, "cells": 126, "mean_from_the_stack_with_no_layer": -0.262}, "r2SCAN": {"vacuum_step_hafnia_less_silica_eV": -1.267, "slab_gap_eV": 3.959, "highest_filled_state_shares": {"O": 0.95, "Si": 0.02, "Hf": 0.02, "Mg": 0.01, "Li": 0.0}, "lowest_empty_state_shares": {"O": 0.39, "Si": 0.0, "Hf": 0.61, "Mg": 0.0, "Li": 0.0}, "threshold_shift_V": -0.098, "largest_force_left_eV_per_angstrom": 0.053, "dopants": {"Li": {"effective_coordination_number": 2.64, "oxygen_bond_angstrom": 1.936, "share_of_its_oxygens_on_Si": 0.83, "share_of_its_oxygens_on_Hf": 0.33}, "Mg": {"effective_coordination_number": 3.98, "oxygen_bond_angstrom": 1.994, "share_of_its_oxygens_on_Si": 0.85, "share_of_its_oxygens_on_Hf": 0.4}}, "Si_O_Si_bridges": 39, "oxygens_on_one_Si": 19, "O_O_bonds": 0}, "structure_from_the_learned_potentials": {"cell_angstrom": [10.5, 10.5, 28.0], "elements": "O O O O O Si Si O Si Si Si Si O O O O O O Si O O O Si O Si Si O Si Si O O O O O O Si O O O O Si O O O O Si Si Si O O O Si Si Si O O O O O O O Si O O O Si O O Si Si O O Hf O O O Hf Hf O O O O Hf O O Hf O O Hf O Hf O O O Hf O O O O O Hf Hf O O O O O O O Hf O O O O O O O Hf Hf Hf Hf O O O O O Hf O O Hf Hf O O Hf Hf O O Hf Hf O Hf Hf O O O O O Mg Mg Mg O Mg Li Li O Mg O O Mg", "tags": "000111011101001011000011101100111010001100010100101011000010011110001111122112112121112111222211122221122222211211121122211122222212112112111221111111111111111", "positions_angstrom": [[0.65, 7.372, 8.797], [7.923, 1.244, 9.025], [8.606, 9.774, 6.012], [6.973, 4.314, 13.441], [2.869, 10.465, 11.165], [7.518, 7.144, 10.192], [7.054, 9.508, 6.455], [5.682, 2.234, 14.596], [8.06, 2.856, 9.415], [5.022, 0.701, 14.776], [3.577, 5.791, 7.387], [3.093, 9.799, 12.638], [9.646, 9.429, 8.32], [1.666, 3.479, 5.46], [9.055, 7.673, 10.268], [0.365, 2.667, 7.558], [8.582, 6.27, 13.815], [3.563, 5.517, 11.318], [6.63, 6.561, 7.19], [2.725, 1.775, 7.082], [2.504, 6.864, 6.788], [7.392, 6.573, 8.635], [2.007, 0.897, 15.718], [0.523, 1.154, 11.549], [5.524, 3.482, 13.577], [6.426, 0.661, 8.763], [5.531, 0.962, 10.124], [7.295, 5.814, 12.859], [10.016, 9.482, 6.752], [9.395, 3.806, 5.688], [9.312, 3.25, 10.284], [7.557, 5.865, 11.274], [1.619, 9.41, 13.195], [0.58, 0.2, 6.569], [6.631, 3.308, 10.065], [1.262, 1.297, 7.572], [8.175, 3.65, 8.001], [7.003, 2.709, 5.761], [6.499, 8.231, 10.703], [8.825, 8.804, 12.969], [0.353, 3.848, 6.412], [1.536, 0.612, 9.0], [5.041, 6.431, 7.479], [3.963, 3.256, 9.931], [3.737, 4.37, 6.642], [8.894, 7.889, 14.267], [5.783, 1.675, 6.071], [3.136, 2.977, 6.076], [6.097, 6.87, 13.213], [4.432, 2.27, 5.344], [2.091, 4.315, 16.681], [7.929, 3.869, 6.414], [2.94, 4.528, 10.178], [1.385, 0.236, 10.56], [6.676, 9.743, 8.028], [6.801, 7.912, 6.285], [5.627, 1.62, 7.705], [6.175, 0.134, 5.629], [3.782, 0.301, 13.713], [0.434, 5.36, 7.028], [0.163, 8.031, 6.335], [10.19, 8.464, 9.507], [0.5, 9.334, 10.609], [4.462, 4.672, 13.978], [4.097, 8.504, 12.528], [0.928, 6.899, 7.241], [2.892, 5.455, 8.819], [7.207, 5.324, 6.304], [5.287, 2.556, 10.56], [10.003, 2.143, 14.538], [1.466, 4.035, 10.545], [10.38, 7.833, 15.0], [4.109, 6.456, 12.896], [1.576, 10.491, 20.644], [10.32, 8.096, 22.654], [6.512, 6.266, 18.92], [3.314, 5.935, 16.118], [3.323, 1.407, 21.127], [0.087, 9.263, 18.186], [10.084, 1.19, 19.036], [6.824, 0.038, 22.598], [1.952, 9.826, 16.112], [10.321, 6.656, 21.13], [9.243, 5.79, 16.593], [1.647, 6.77, 17.032], [8.537, 5.624, 18.466], [5.071, 7.77, 20.84], [1.553, 1.5, 17.21], [1.79, 10.325, 18.435], [6.401, 9.22, 18.529], [5.072, 9.244, 22.229], [8.583, 5.242, 20.644], [3.322, 0.038, 22.6], [8.569, 7.768, 20.842], [3.264, 2.792, 17.406], [3.312, 1.249, 18.974], [7.451, 3.884, 18.293], [6.818, 8.097, 22.656], [5.072, 2.522, 20.837], [6.824, 5.287, 22.599], [5.072, 3.993, 22.227], [1.428, 5.08, 18.526], [5.373, 0.087, 16.311], [10.325, 5.287, 22.604], [3.322, 5.289, 22.602], [3.323, 8.098, 22.654], [8.583, 10.49, 20.644], [1.574, 5.241, 20.645], [10.324, 0.036, 22.602], [10.237, 7.582, 17.06], [10.171, 3.984, 18.457], [8.573, 2.519, 20.842], [3.184, 3.956, 19.025], [3.454, 6.537, 19.02], [4.673, 7.413, 16.498], [1.572, 7.769, 20.843], [5.208, 2.462, 17.896], [5.407, 4.351, 18.713], [3.321, 6.658, 21.129], [6.82, 6.658, 21.13], [1.573, 9.243, 22.229], [2.783, 6.76, 14.365], [4.685, 4.707, 16.934], [9.194, 0.863, 14.005], [5.077, 10.495, 20.644], [10.324, 2.846, 22.651], [8.573, 9.242, 22.229], [6.821, 2.848, 22.653], [1.575, 2.519, 20.84], [1.575, 3.992, 22.229], [8.449, 9.832, 18.594], [3.325, 2.847, 22.653], [1.036, 1.554, 14.638], [4.903, 7.782, 18.408], [6.822, 1.409, 21.128], [10.431, 6.476, 19.004], [8.479, 0.478, 16.972], [8.576, 3.993, 22.228], [5.251, 0.449, 18.334], [3.612, 9.354, 18.435], [8.901, 2.369, 17.924], [10.324, 1.406, 21.127], [5.074, 5.243, 20.643], [7.109, 1.168, 19.027], [6.186, 10.198, 14.044], [7.933, 8.454, 15.421], [8.515, 7.814, 18.087], [1.729, 8.374, 14.791], [6.219, 8.91, 12.489], [9.248, 4.676, 14.966], [5.169, 2.772, 12.16], [0.141, 3.072, 11.663], [0.081, 4.192, 9.271], [6.015, 8.659, 15.651], [10.053, 3.447, 13.56], [10.242, 10.163, 12.717], [9.38, 2.826, 15.922], [3.493, 1.584, 15.681], [7.87, 10.449, 15.113]]}, "structure_after_r2SCAN": {"cell_angstrom": [10.5, 10.5, 28.0], "elements": "O O O O O Si Si O Si Si Si Si O O O O O O Si O O O Si O Si Si O Si Si O O O O O O Si O O O O Si O O O O Si Si Si O O O Si Si Si O O O O O O O Si O O O Si O O Si Si O O Hf O O O Hf Hf O O O O Hf O O Hf O O Hf O Hf O O O Hf O O O O O Hf Hf O O O O O O O Hf O O O O O O O Hf Hf Hf Hf O O O O O Hf O O Hf Hf O O Hf Hf O O Hf Hf O Hf Hf O O O O O Mg Mg Mg O Mg Li Li O Mg O O Mg", "tags": "000111011101001011000011101100111010001100010100101011000010011110001111122112112121112111222211122221122222211211121122211122222212112112111221111111111111111", "positions_angstrom": [[0.65, 7.372, 8.797], [7.923, 1.244, 9.025], [8.606, 9.774, 6.012], [6.952, 4.137, 13.339], [2.91, 10.291, 11.056], [7.534, 7.08, 10.189], [7.054, 9.508, 6.455], [5.694, 2.059, 14.539], [8.054, 2.85, 9.416], [5.09, 0.483, 14.67], [3.577, 5.791, 7.387], [3.145, 9.626, 12.524], [9.646, 9.429, 8.32], [1.666, 3.479, 5.46], [9.053, 7.64, 10.256], [0.365, 2.667, 7.558], [8.638, 6.003, 13.772], [3.628, 5.356, 11.289], [6.63, 6.561, 7.19], [2.725, 1.775, 7.082], [2.504, 6.864, 6.788], [7.392, 6.573, 8.635], [2.094, 0.542, 15.658], [0.622, 1.073, 11.574], [5.516, 3.32, 13.554], [6.426, 0.661, 8.763], [5.531, 0.925, 10.119], [7.334, 5.643, 12.811], [10.016, 9.482, 6.752], [9.395, 3.806, 5.688], [9.318, 3.214, 10.284], [7.601, 5.773, 11.232], [1.686, 9.216, 13.101], [0.58, 0.2, 6.569], [6.627, 3.275, 10.092], [1.262, 1.297, 7.572], [8.175, 3.65, 8.001], [7.003, 2.709, 5.761], [6.489, 8.141, 10.685], [8.955, 8.529, 12.925], [0.353, 3.848, 6.412], [1.536, 0.612, 9.0], [5.041, 6.431, 7.479], [3.968, 3.187, 9.826], [3.737, 4.37, 6.642], [8.949, 7.623, 14.23], [5.783, 1.675, 6.071], [3.136, 2.977, 6.076], [6.146, 6.7, 13.192], [4.432, 2.27, 5.344], [2.338, 3.856, 16.566], [7.929, 3.869, 6.414], [2.952, 4.448, 10.119], [1.424, 0.168, 10.537], [6.676, 9.743, 8.028], [6.801, 7.912, 6.285], [5.627, 1.62, 7.705], [6.175, 0.134, 5.629], [3.894, 0.126, 13.534], [0.434, 5.36, 7.028], [0.163, 8.031, 6.335], [10.17, 8.442, 9.492], [0.477, 9.304, 10.598], [4.478, 4.515, 14.052], [4.136, 8.322, 12.418], [0.928, 6.899, 7.241], [2.892, 5.455, 8.819], [7.207, 5.324, 6.304], [5.266, 2.512, 10.53], [10.095, 1.85, 14.461], [1.482, 3.96, 10.488], [10.422, 7.558, 14.993], [4.169, 6.338, 12.824], [1.795, 9.994, 20.542], [10.539, 7.599, 22.552], [6.725, 5.813, 18.812], [3.529, 5.436, 15.877], [3.542, 0.91, 21.025], [0.315, 8.817, 18.124], [10.287, 0.717, 18.944], [7.044, -0.459, 22.497], [2.072, 9.461, 16.004], [10.54, 6.159, 21.028], [9.444, 5.393, 16.502], [1.862, 6.272, 16.913], [8.752, 5.189, 18.362], [5.291, 7.274, 20.738], [1.722, 1.106, 17.173], [1.996, 9.886, 18.34], [6.586, 8.752, 18.334], [5.292, 8.747, 22.127], [8.802, 4.745, 20.543], [3.541, -0.459, 22.498], [8.788, 7.271, 20.741], [3.478, 2.345, 17.354], [3.534, 0.78, 18.88], [7.674, 3.436, 18.2], [7.038, 7.6, 22.555], [5.291, 2.025, 20.735], [7.043, 4.79, 22.497], [5.292, 3.496, 22.126], [1.686, 4.653, 18.404], [5.505, -0.238, 16.172], [10.544, 4.79, 22.502], [3.542, 4.792, 22.5], [3.542, 7.601, 22.553], [8.802, 9.994, 20.543], [1.794, 4.744, 20.543], [10.544, -0.461, 22.5], [10.51, 7.138, 17.018], [10.402, 3.547, 18.338], [8.792, 2.022, 20.74], [3.395, 3.502, 18.944], [3.646, 6.081, 18.936], [4.815, 6.957, 16.358], [1.791, 7.272, 20.742], [5.421, 2.013, 17.806], [5.639, 3.898, 18.603], [3.54, 6.161, 21.027], [7.039, 6.161, 21.028], [1.792, 8.746, 22.128], [2.84, 6.526, 14.257], [4.905, 4.303, 16.862], [9.254, 0.608, 13.901], [5.296, 9.998, 20.542], [10.543, 2.349, 22.55], [8.792, 8.745, 22.127], [7.04, 2.351, 22.551], [1.794, 2.022, 20.738], [1.794, 3.495, 22.127], [8.658, 9.394, 18.468], [3.544, 2.35, 22.552], [1.111, 1.242, 14.622], [5.084, 7.304, 18.262], [7.041, 0.912, 21.027], [10.653, 6.018, 18.912], [8.71, 0.064, 16.863], [8.795, 3.496, 22.127], [5.456, -0.015, 18.217], [3.814, 8.898, 18.296], [9.125, 1.946, 17.845], [10.543, 0.909, 21.026], [5.293, 4.746, 20.541], [7.319, 0.68, 18.929], [6.288, 10.085, 13.892], [7.883, 8.174, 15.279], [8.747, 7.381, 17.975], [1.761, 8.087, 14.631], [6.27, 8.772, 12.455], [9.298, 4.362, 14.882], [5.057, 2.715, 12.124], [0.19, 2.963, 11.617], [0.078, 4.13, 9.258], [6.041, 8.315, 15.554], [10.157, 3.185, 13.525], [10.292, 9.94, 12.615], [9.456, 2.492, 15.844], [3.601, 1.187, 15.582], [7.935, 10.17, 15.032]]}, "run_times": ["melt and quench of 2 cells with the learned potential PET-MAD, 64 runs (159 atoms): 2,486 to 4,878 s each on 4 vCPUs (AMD EPYC, Intel Xeon).", "r²SCAN relaxation, 127 runs (159 atoms): 87 to 1,360 s each on 16 vCPUs (AMD EPYC, Intel Xeon).", "HSE06 single point, 4 runs (159 atoms): 569 to 758 s each on 16 vCPUs (Intel Xeon)."]}